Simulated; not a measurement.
{"formula": "Ba2P", "space_group": "Cmce", "property": "relaxed structure and formation energy", "method": {"name": "r²SCAN+rVV10", "program": "dft", "known_error": "On layered crystals in our tests, it missed measured formation enthalpies by 0.08 eV per atom and volumes by 1.9% on average. Its competing phases and elements may have used any of our builds. Put on one zero, their energies agreed within 0.13 meV per atom in nine of ten, but about one magnetic run in fifty ended in another state."}, "notes": ["A learned potential took the relaxation's first steps, and DFT finished it. No distortion of lower symmetry was looked for, except any that an order of spins or orbitals brings, so the crystal may be unstable against one.", "The formation energy is relative to bcc Ba and black P (measured enthalpies usually start from red P or else from white P, which lies higher)."], "caution": "Some of these results are doubtful; see the notes after them.", "structure": {"cell": {"a": 4.681, "b": 7.919, "c": 15.888}, "sites": [["Ba", "8f", 0, 0.164, 0.3926], ["P", "4a", 0, 0, 0]], "relaxed_in": "r²SCAN+rVV10", "before_relaxation": {"source": "a calculated one from the Alexandria database", "space_group": "Cmce", "cell": {"a": 4.675, "b": 8.041, "c": 16.267}, "sites": [["Ba", "8f", 0, 0.1659, 0.3944], ["P", "4a", 0, 0, 0]]}}, "values": {"formation_energy_eV_per_atom": -1.035, "energy_above_hull_meV_per_atom": 23, "cohesive_energy_eV_per_atom": 3.7, "band_gap_eV": 0.0, "states_at_fermi_level_per_eV_per_atom": 0.22, "unenhanced_sommerfeld_coefficient_mJ_per_K2_per_mol_of_atoms": 0.52, "density_g_per_cm3": 3.45, "volume_Å3_per_atom": 49.07, "magnetic_order": "antiferromagnetic", "kind_of_order_is_decided_in_this_method": true, "net_moment_μB_per_formula_unit": 0.0, "dimensions_of_bonding": 2, "is_polar": false, "nearest_neighbours_Å": {"Ba–P": 3.16}, "neighbours": {"Ba": "3 P (1 at 3.16 and 2 at 3.17 Å) [BaP₃, with angles of 93 and 95°]", "P": "6 Ba (2 at 3.16 and 4 at 3.17 Å) [PBa₆ octahedron, angles 85 to 95°]"}, "lowest_mixture_of_other_formulas": [{"formula": "Ba5P3", "space_group": "P6_3/mcm", "share_of_atoms": 0.889, "formation_energy_eV_per_atom": -1.191, "structure_is_by_analogy": true}, {"formula": "Ba", "share_of_atoms": 0.111}], "energy_above_that_mixture_meV_per_atom": 23}, "notes_on_the_results": {"notes": ["The hull is built from a list of measured and predicted phases of these elements, in the same method. Most of those were relaxed by a learned potential and then loosely by DFT, which in a few left the potential's cell as it was. Unlike the crystal, the competing phases and elements weren't searched for opposed orders of spins that no one atom holds, which could lower some of them.", "The states at the Fermi level are averaged over about 0.1 eV. Its bands overlap so little that this average may be what gives it most of them, so they and the Sommerfeld coefficient are only rough.", "Through its 3 P, Ba shares edges with 3 Ba, and corners with 9 Ba (Ba–P–Ba 93 to 180°).", "The strongest bonds, judged by their lengths, form layers, and the shortest contact between those is Ba–Ba at 5.10 Å.", "Each spin is spread over several atoms or lies between them. The spin density's absolute value adds up to 0.66 μB per formula unit, and the moments within atomic spheres, without their signs, to 0.01. The state that counts as parallel spins has a net moment of 0.82 μB per formula unit. DFT often gives a metal weak moments that the real one lacks, so this one's may not be real.", "Any gap is under 0.05 eV, as the valence and conduction bands touch or nearly do.", "Another opposed order of its spins, which wasn't relaxed, may lie as low, and would have somewhat different moments and bands.", "In a separate calculation of its elastic constants at 0 K, a strain lowered the structure's energy, so it came out mechanically unstable. These values are for it undistorted. That separate calculation had parallel spins, on the nearly identical structure to which they relax."]}, "run_times": {"relaxation_and_ground_state": ["The learned potential PET-MAD, first guess at the structure, which DFT may not use (6 atoms): 12 s on 4 vCPUs (AMD EPYC).", "r²SCAN+rVV10 single point, 28 runs: from 8 s (6 atoms, 48 k-points, spin-polarised, light settings) to 2.6 min (12 atoms, 36 k-points, spin-polarised, light settings) on 4 vCPUs, summing to 24 min.", "r²SCAN+rVV10 single point, 4 runs (spin-polarised): from 9 s (6 atoms, 128 k-points, light settings) to 3.8 min (12 atoms, 192 k-points) on 16 vCPUs, summing to 4.3 min.", "r²SCAN+rVV10 relaxation, 5 runs: from 10 s (6 atoms, 128 k-points, 6 steps) to 47 s (12 atoms, 192 k-points, spin-polarised, 2 steps) on 16 vCPUs, summing to 1.8 min.", "r²SCAN+rVV10 relaxation (12 atoms, 64 k-points, spin-polarised, 5 steps): 3.2 min on 4 vCPUs (Intel Xeon).", "r²SCAN+rVV10 single point with band energies (12 atoms, 192 k-points, bands at 99 k-points, spin-polarised): 1.7 min on 16 vCPUs (Intel Xeon).", "r²SCAN+rVV10 single point with band energies, 2 runs (12 atoms, 192 k-points, spin-polarised): 3.5 min (bands at 10 k-points) and 4.3 min (bands at 19 k-points) on 4 vCPUs (Intel Xeon).", "Together these used 4.4 vCPU-hours."]}}